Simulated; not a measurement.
{"formula": "Bi3Te", "space_group": "Pmm2", "property": "plasma frequency and Fermi velocity", "method": {"name": "r²SCAN+rVV10", "program": "The DFT code and BoltzTraP2 26.3.1", "known_error": "In our tests on 28 metals, its plasma frequencies missed the measured ones by 13% in the median and were mostly too high, most of all in the magnets Fe and FeSn, at 1.7 and 2.6 times the measured."}, "notes": ["BoltzTraP2 interpolated the bands from 4575 irreducible k-points. The sums over the Fermi surface are at 300 K, without spin–orbit coupling. The plasma frequency is Drude's, unscreened. All electrons are taken to have one mean free path λ, which isn't calculated. Correlations that make electrons heavier are left out."], "caution": "The crystal's structure or ground state is in some doubt; see the notes after the results.", "values": {"plasma_frequency_eV": 7.44, "rms_fermi_velocity_1e5_m_per_s": 10.3, "resistivity_times_mean_free_path_1e-16_ohm_m2": 9.91, "lowest_plasma_frequency_eV": 6.92, "highest_plasma_frequency_eV": 8.16, "resistivity_times_mean_free_path_along_best_axis_1e-16_ohm_m2": 8.68, "resistivity_times_mean_free_path_along_worst_axis_1e-16_ohm_m2": 10.7}, "structure": {"cell": {"a": 4.472, "b": 6.456, "c": 4.671}, "sites": [["Bi", "1a", 0, 0, 0], ["Bi", "1b", 0, 0.5, 0.0265], ["Bi", "1c", 0.5, 0, 0.5391], ["Te", "1d", 0.5, 0.5, 0.5271]], "relaxed_in": "r²SCAN+rVV10", "starting_structure": "a calculated one from the Alexandria database"}, "ground_state": {"method": "r²SCAN+rVV10", "program": "dft", "energy_above_hull_meV_per_atom": 93, "magnetic_order": "none"}, "notes_on_the_results": {"notes": ["The plasma frequency is 8.16 eV along b, 7.20 along c and 6.92 along a, with a root mean square of 7.44. On their own k-mesh, these sums have 0.68 states per eV and atom at the Fermi level.", "The resistivity times λ is 8.68 × 10⁻¹⁶ Ω m² along b, 10.6 along c and 10.7 along a, with a harmonic mean of 9.91.", "The remaining notes are on the crystal's structure and ground state.", "Spin–orbit coupling takes the ground state's density of states at the Fermi level from 0.73 to 0.57 per eV per atom. So large a change may come from a sharp peak, and is then unreliable."]}, "run_times": {"this_property": ["r²SCAN+rVV10 single point with band energies (4 atoms, 336 k-points, bands at 105 k-points): 15 s on 4 vCPUs (AMD EPYC).", "r²SCAN+rVV10 single point with band energies, 9 runs (4 atoms, 336 k-points): from 10 s (bands at 264 k-points) to 38 s (bands at 2,288 k-points) on 16 vCPUs (AMD EPYC), summing to 3.0 min.", "BoltzTraP2, band interpolation and Boltzmann transport, 4 runs (4 atoms, 7 bands): from 12 s (660 irreducible k-points) to 27 s (1,733 irreducible k-points) on 4 vCPUs (AMD EPYC), summing to 71 s.", "BoltzTraP2, band interpolation and Boltzmann transport (4 atoms, 7 bands, 4,575 irreducible k-points): 64 s on 32 vCPUs (AMD EPYC).", "Together these used 87 vCPU-minutes."]}}